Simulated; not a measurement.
{"material": "amorphous Hf₀.₇Ta₀.₃O₂.₁₅ on GaN", "family": "amorphous insulators on GaN and silicon carbide", "design": {"channel": "GaN", "host": "Hf", "guest": "Ta", "share": 0.3, "nitrogen": 0}, "what": "one cell of amorphous Hf₀.₇Ta₀.₃O₂.₁₅", "formula": "Hf23Ta10O71", "method": "Quenched from the melt with the learned potential PET-MAD, which also gave the vibrations, and relaxed with its cell in r²SCAN (our DFT code). The gap with vibrations is from one snapshot, so its difference from the gap at rest is noisy. A gap is at Γ. It passes over one filled level for every 20 anions, and up to as many empty ones that are spread over fewer than ten atoms. The optical permittivity is from r²SCAN in VASP.", "check_against_measurements": {"summary": "Barriers for holes were compared with 18 photoemission values from three groups, mostly of simple oxides on GaN. A change of insulator within one group's values was 0.63 eV off, against 1.03 eV for predicting no change, but among the metal oxides alone it was hardly better than predicting no change. Barriers for electrons failed the same check (1.6 eV off, no better than no change), and oxynitrides, the interface's own dipole and the other properties are unchecked.", "properties": {"barrier for holes": {"bar": "missed, with an error in a change of 0.63 eV, where 0.5 was allowed and predicting no change gives 1.03", "least_change_taken_as_resolved": "0.65 eV"}}, "failed": {"barrier for electrons": "an error in a change of 1.63 eV, against a bar of 0.50 and 1.60 for predicting no change"}}, "known_limit": "Against 12 measured cases on GaN and SiC, ten of this method's conduction edges were within about 0.8 eV, as often high as low. MgO's was about 3 eV too low, and that of an oxide of Al and Ti 1.5 eV too high. So a change in the barrier for electrons between insulators was no better than predicting none.", "caveats": ["By our own rule, a cell is partly crystallised if its cations' strongest Bragg peak is over half a perfect crystal's. Glassy ones have 0.15 to 0.4 of it, and some lie between.", "The hybrid's gaps of these glasses can miss those of real films by about 2 eV either way. Silica's is 9.9 eV against a measured 8.9 (Afanas'ev and Stesmans, 2000), and MgO's barriers on GaN are 2.3 eV for holes and 0.1 for electrons, against a measured 1.2 and 2.8 (Supardan and colleagues, 2019)."], "quench_ps": 14.4, "partly_crystallised": false, "density_g_cm3": 8.052, "optical_permittivity_zz": 4.015, "gap_ev": {"r2scan": 4.362, "hse06": 5.469, "dielectric_dependent_pbe0": 6.229, "dielectric_dependent_pbe0_with_vibrations": 5.957}, "cations": {"Hf": {"anions_around": 6.217, "median_bond_angstrom": 2.109}, "Ta": {"anions_around": 5.6, "median_bond_angstrom": 1.969}}, "largest_force_left_ev_angstrom": 0.032, "structure_from_learned_potential": {"lattice_angstrom": [[11.323, 0.0, 0.0], [0.0, 11.323, 0.0], [0.0, 0.0, 11.323]], "sites_fractional": [["Hf", 0.2435, 0.3961, 0.0108], ["Hf", 0.0149, 0.1845, 0.6233], ["O", 0.605, 0.6917, 0.4043], ["O", 0.473, 0.633, 0.0137], ["O", 0.8414, 0.2993, 0.8849], ["O", 0.2246, 0.6431, 0.6085], ["O", 0.8428, 0.3976, 0.1069], ["Ta", 0.9287, 0.8956, 0.0993], ["O", 0.3379, 0.4646, 0.1639], ["O", 0.8789, 0.2825, 0.5714], ["Hf", 0.5236, 0.551, 0.1656], ["O", 0.5503, 0.3852, 0.0886], ["O", 0.3843, 0.6916, 0.4685], ["Ta", 0.9928, 0.9367, 0.7661], ["Hf", 0.2398, 0.8036, 0.5002], ["Hf", 0.8384, 0.1165, 0.9354], ["O", 0.9408, 0.1027, 0.777], ["O", 0.086, 0.8034, 0.074], ["O", 0.0109, 0.5384, 0.5177], ["O", 0.6949, 0.5182, 0.6131], ["O", 0.6958, 0.5772, 0.1884], ["Hf", 0.1752, 0.5461, 0.2276], ["Hf", 0.0946, 0.6863, 0.9398], ["O", 0.3138, 0.8905, 0.1006], ["Ta", 0.3234, 0.5328, 0.5212], ["O", 0.6908, 0.1429, 0.2911], ["O", 0.7368, 0.5391, 0.9561], ["Ta", 0.9715, 0.927, 0.4931], ["O", 0.8121, 0.5795, 0.4236], ["O", 0.3172, 0.2605, 0.3437], ["O", 0.5109, 0.9957, 0.027], ["O", 0.515, 0.4471, 0.3137], ["O", 0.9175, 0.2597, 0.3064], ["O", 0.0582, 0.7627, 0.5326], ["Hf", 0.0525, 0.6287, 0.6711], ["O", 0.1439, 0.7126, 0.3089], ["Hf", 0.6265, 0.5207, 0.439], ["Ta", 0.3139, 0.9082, 0.8068], ["O", 0.6537, 0.1259, 0.5406], ["O", 0.8982, 0.826, 0.3813], ["O", 0.2969, 0.8861, 0.6419], ["O", 0.2466, 0.7399, 0.8508], ["Ta", 0.8415, 0.5795, 0.1033], ["Hf", 0.778, 0.2005, 0.4257], ["O", 0.4977, 0.9761, 0.7304], ["O", 0.6926, 0.7453, 0.7652], ["O", 0.5641, 0.9002, 0.234], ["Hf", 0.1836, 0.8812, 0.2284], ["O", 0.7263, 0.3711, 0.436], ["O", 0.3248, 0.0485, 0.8956], ["O", 0.4846, 0.4718, 0.5454], ["O", 0.9421, 0.9474, 0.9379], ["O", 0.0741, 0.0061, 0.6279], ["Hf", 0.9831, 0.4095, 0.8461], ["O", 0.4424, 0.8141, 0.8817], ["Hf", 0.6209, 0.882, 0.845], ["Ta", 0.5092, 0.0707, 0.5915], ["O", 0.1281, 0.1942, 0.4834], ["O", 0.6431, 0.8097, 0.0022], ["O", 0.9595, 0.5714, 0.9775], ["Hf", 0.4882, 0.8166, 0.0785], ["O", 0.3517, 0.4398, 0.8744], ["O", 0.3292, 0.8676, 0.3513], ["Hf", 0.6882, 0.3583, 0.9755], ["O", 0.0826, 0.3449, 0.9741], ["O", 0.1375, 0.9465, 0.4171], ["O", 0.5002, 0.585, 0.7545], ["O", 0.2397, 0.4974, 0.3862], ["O", 0.958, 0.1656, 0.0718], ["Hf", 0.3794, 0.6218, 0.8717], ["Ta", 0.2443, 0.1231, 0.3946], ["Hf", 0.9622, 0.6624, 0.3869], ["O", 0.0189, 0.9588, 0.2179], ["O", 0.5287, 0.9231, 0.4878], ["O", 0.2016, 0.5795, 0.0437], ["O", 0.2367, 0.0623, 0.2301], ["O", 0.9771, 0.5701, 0.228], ["O", 0.0038, 0.755, 0.7916], ["O", 0.1473, 0.9335, 0.8273], ["O", 0.364, 0.0824, 0.4984], ["O", 0.8568, 0.7467, 0.1205], ["O", 0.4758, 0.1437, 0.1893], ["Hf", 0.635, 0.0588, 0.1531], ["Hf", 0.4276, 0.3103, 0.2172], ["Hf", 0.8532, 0.4555, 0.5539], ["Ta", 0.9704, 0.3001, 0.1608], ["O", 0.0593, 0.3174, 0.7231], ["O", 0.1147, 0.5444, 0.8123], ["O", 0.8906, 0.8864, 0.6361], ["O", 0.7947, 0.9945, 0.1009], ["O", 0.1193, 0.3811, 0.1898], ["O", 0.7288, 0.0143, 0.8467], ["Hf", 0.6833, 0.5761, 0.7798], ["Hf", 0.3531, 0.0687, 0.0716], ["O", 0.4524, 0.7056, 0.2223], ["O", 0.6903, 0.1859, 0.0246], ["Hf", 0.456, 0.3872, 0.7141], ["O", 0.6075, 0.3933, 0.8223], ["Ta", 0.4975, 0.8125, 0.3697], ["O", 0.9059, 0.077, 0.4766], ["O", 0.4695, 0.2212, 0.6681], ["O", 0.892, 0.5249, 0.7228], ["O", 0.2952, 0.4228, 0.6411], ["O", 0.3191, 0.2507, 0.0718]]}, "structure_after_r2scan": {"lattice_angstrom": [[11.507, -0.25, 0.14], [-0.25, 11.278, -0.078], [0.14, -0.078, 11.212]], "sites_fractional": [["Hf", 0.2407, 0.385, 0.0163], ["Hf", 0.0141, 0.187, 0.6194], ["O", 0.6009, 0.6906, 0.4031], ["O", 0.4731, 0.6287, 0.0119], ["O", 0.8414, 0.2992, 0.8776], ["O", 0.2184, 0.6417, 0.6026], ["O", 0.8317, 0.3982, 0.1019], ["Ta", 0.9319, 0.9034, 0.0993], ["O", 0.3451, 0.4625, 0.1606], ["O", 0.8819, 0.2834, 0.5707], ["Hf", 0.531, 0.5512, 0.1626], ["O", 0.5544, 0.3852, 0.0851], ["O", 0.3853, 0.6961, 0.4758], ["Ta", 0.0017, 0.9389, 0.7665], ["Hf", 0.2381, 0.803, 0.4991], ["Hf", 0.8433, 0.12, 0.9352], ["O", 0.9472, 0.1039, 0.776], ["O", 0.0872, 0.8063, 0.0742], ["O", 0.006, 0.5373, 0.509], ["O", 0.6954, 0.5244, 0.6212], ["O", 0.6975, 0.5832, 0.1917], ["Hf", 0.202, 0.5487, 0.2283], ["Hf", 0.0937, 0.6851, 0.9406], ["O", 0.3161, 0.8863, 0.101], ["Ta", 0.3257, 0.5339, 0.5258], ["O", 0.6945, 0.1347, 0.296], ["O", 0.7325, 0.5396, 0.9517], ["Ta", 0.9725, 0.926, 0.4924], ["O", 0.8083, 0.5789, 0.427], ["O", 0.3243, 0.2608, 0.3466], ["O", 0.5154, 0.9923, 0.023], ["O", 0.5187, 0.4475, 0.312], ["O", 0.9101, 0.2793, 0.3104], ["O", 0.0577, 0.7635, 0.5317], ["Hf", 0.0489, 0.6296, 0.6675], ["O", 0.1443, 0.7061, 0.3036], ["Hf", 0.6284, 0.5206, 0.4417], ["Ta", 0.3186, 0.9056, 0.8065], ["O", 0.65, 0.1274, 0.5496], ["O", 0.9046, 0.8211, 0.3771], ["O", 0.3008, 0.8872, 0.6395], ["O", 0.2449, 0.7433, 0.8511], ["Ta", 0.8378, 0.5817, 0.0983], ["Hf", 0.7767, 0.1983, 0.4319], ["O", 0.4945, 0.9765, 0.7365], ["O", 0.679, 0.7498, 0.7648], ["O", 0.5586, 0.8994, 0.234], ["Hf", 0.1821, 0.8808, 0.2272], ["O", 0.7179, 0.3656, 0.4471], ["O", 0.33, 0.0461, 0.8989], ["O", 0.4836, 0.4757, 0.5484], ["O", 0.9536, 0.9602, 0.9408], ["O", 0.0761, 0.0095, 0.6226], ["Hf", 0.9878, 0.4101, 0.8425], ["O", 0.439, 0.8092, 0.8842], ["Hf", 0.6163, 0.8864, 0.85], ["Ta", 0.5044, 0.0693, 0.595], ["O", 0.1301, 0.1926, 0.479], ["O", 0.6384, 0.8098, 0.0049], ["O", 0.961, 0.5646, 0.9734], ["Hf", 0.4835, 0.8125, 0.0805], ["O", 0.3447, 0.4298, 0.8771], ["O", 0.3292, 0.8618, 0.349], ["Hf", 0.6876, 0.3543, 0.9672], ["O", 0.0791, 0.3465, 0.9748], ["O", 0.1407, 0.9442, 0.4147], ["O", 0.4847, 0.5809, 0.76], ["O", 0.2502, 0.495, 0.3865], ["O", 0.9499, 0.1789, 0.0808], ["Hf", 0.3641, 0.6179, 0.8828], ["Ta", 0.2487, 0.121, 0.3968], ["Hf", 0.9609, 0.6568, 0.3814], ["O", 0.025, 0.9648, 0.2179], ["O", 0.525, 0.9234, 0.4901], ["O", 0.2153, 0.5807, 0.033], ["O", 0.2458, 0.0594, 0.2306], ["O", 0.9561, 0.5676, 0.222], ["O", 0.0083, 0.757, 0.7957], ["O", 0.1542, 0.9385, 0.8191], ["O", 0.3655, 0.0823, 0.4978], ["O", 0.8592, 0.75, 0.1037], ["O", 0.4851, 0.1464, 0.1859], ["Hf", 0.6389, 0.0561, 0.1526], ["Hf", 0.4323, 0.3089, 0.2152], ["Hf", 0.8483, 0.4549, 0.5557], ["Ta", 0.9624, 0.3192, 0.162], ["O", 0.0663, 0.3177, 0.7197], ["O", 0.1171, 0.5492, 0.8064], ["O", 0.896, 0.8832, 0.639], ["O", 0.7979, 0.9936, 0.1046], ["O", 0.1195, 0.3964, 0.1885], ["O", 0.7349, 0.0134, 0.8496], ["Hf", 0.6605, 0.5806, 0.7853], ["Hf", 0.3619, 0.0653, 0.0725], ["O", 0.447, 0.697, 0.2242], ["O", 0.6939, 0.1842, 0.0246], ["Hf", 0.446, 0.3851, 0.7176], ["O", 0.5982, 0.3907, 0.8207], ["Ta", 0.4951, 0.8083, 0.3727], ["O", 0.9024, 0.0721, 0.4758], ["O", 0.4594, 0.2182, 0.6708], ["O", 0.9033, 0.519, 0.7194], ["O", 0.2916, 0.4232, 0.6441], ["O", 0.3197, 0.2448, 0.0752]]}, "run_times": ["r²SCAN and HSE06 on the channel's crystal in our DFT code (4 atoms): 11 s on 16 vCPUs (Intel Xeon).", "melt, quench and vibrations of the glass with PET-MAD, 6 runs (104 atoms): 1,465 to 3,469 s each on 4 vCPUs (AMD EPYC, Intel Xeon).", "r²SCAN relaxation of the glass in our DFT code, 6 runs (104 atoms): 164 to 480 s each on 16 vCPUs (AMD EPYC).", "levels of the glass in our DFT code, once with HSE06 and twice with dielectric-dependent PBE0, 6 runs (104 atoms): 425 to 805 s each on 16 vCPUs (AMD EPYC, Intel Xeon).", "melt and quench of the insulator on the channel with PET-MAD, 10 runs (281 atoms): 638 to 2,534 s each on 16 vCPUs (AMD EPYC, Intel Xeon).", "r²SCAN relaxation of the stack in our DFT code, 10 runs (371 atoms): 444 to 1,851 s each on 16 vCPUs (AMD EPYC, Intel Xeon)."]}